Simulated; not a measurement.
{"material": "amorphous SiO₂/largely crystalline HfO₂ with an oxide layer of 75% Pb and 25% V", "family": "dipole layers between amorphous silica and largely crystalline hafnia", "design": {"dopant": "Pb", "codopant": "V", "share": 25}, "added_cations_1e14_per_cm2": {"Pb": 5.44, "V": 1.81}, "method": "Learned potentials made this structure. NEP89 quenched the two films, and PET-MAD relaxed them, and then, with every mass set to 25 u, melted the middle of the stack at 5000 K, held it at 3200 K for 4.5 ps, cooled it to 1400 K in 9 ps and then to 100 K, and relaxed it. r²SCAN at 500 eV (PAW, Γ point, dipole correction) then relaxed it for up to 12 steps, towards 0.12 eV/Å. Atoms tagged 0 stayed where the potentials put them, and those tagged 2 moved as one body. The undoped stacks' and crystalline oxides' values were calculated beforehand in the DFT code, with the same PAW files. A threshold shift is the vacuum step of a blank, which is the same stack with a layer of HfO₂, less this stack's.", "check_against_measurements": "This method missed its check: for six elements, differences between mean shifts were 0.32 V off, where 0.25 was allowed and predicting no change gives 0.44. That supports a large change's direction, and not its size. The other quantities are unchecked. No measured shift was compared for Pb. No measured shift was compared for V.", "limits": "There is no silicon channel, gate metal or fixed charge, and the layer was put at the interface by hand. The potentials have no explicit long-range electrostatics. PET-MAD's energies favour large dipoles more than r²SCAN's do, so it probably exaggerates differences between layers. The slab's free faces can set its gap. The melt's height is fixed by an assumed volume for each oxide, which the added thickness mostly repeats.", "note": "This is one small glass. Its step scatters from glass to glass by 0.6 to 1.2 V, depending on the layer, so only the mean of many is a prediction. A state's shares are as the DFT code divides it among the atoms, and another division would give other shares.", "zero_of_the_shifts": "The blank only adds HfO₂ to HfO₂, which should shift nothing, yet its vacuum step lies 0.26 ± 0.05 V from that of the stack with no layer, for an unknown cause. So the zero of these shifts is unsure by about that much, and those from the blank were mostly more negative than the measured ones.", "threshold_shift_of_all_cells_V": {"mean": -0.784, "standard_error": 0.07, "cells": 127, "mean_from_the_stack_with_no_layer": -0.523}, "r2SCAN": {"vacuum_step_hafnia_less_silica_eV": -0.462, "slab_gap_eV": 3.133, "highest_filled_state_shares": {"O": 0.95, "Si": 0.0, "Hf": 0.05, "V": 0.0, "Pb": 0.0}, "lowest_empty_state_shares": {"O": 0.29, "Si": 0.0, "Hf": 0.01, "V": 0.63, "Pb": 0.07}, "threshold_shift_V": -1.097, "largest_force_left_eV_per_angstrom": 0.459, "dopants": {"Pb": {"effective_coordination_number": 3.72, "oxygen_bond_angstrom": 2.349, "share_of_its_oxygens_on_Si": 0.2, "share_of_its_oxygens_on_Hf": 0.47}, "V": {"effective_coordination_number": 3.95, "oxygen_bond_angstrom": 1.71, "share_of_its_oxygens_on_Si": 0.0, "share_of_its_oxygens_on_Hf": 0.38}}, "Si_O_Si_bridges": 47, "oxygens_on_one_Si": 2, "O_O_bonds": 0}, "structure_from_the_learned_potentials": {"cell_angstrom": [10.5, 10.5, 30.0], "elements": "O O Si O O O O Si Si O O Si O O O Si O O Si Si Si O O Si O O O Si O O Si Si O O O O O Si Si O O O Si Si O O Si O O Si O O O O O O O O O Si O Si Si O O O O Si Si O O Si O Hf O Hf O Hf Hf O O Hf Hf O O O O Hf O O O O O O O Hf O Hf O Hf O Hf O O Hf O O Hf O O O Hf O Hf O O O O O Hf O O O Hf O O O O Hf Hf O Hf Hf Hf O O O Hf O O O O O Hf V Pb V O O O Pb Pb O Pb O O Pb Pb O O O O O", "tags": "0111010001010011100100100000110011000100101011101110101000011010111101111122111211212222112221121111121221112222222211111211121212211212222112221111111111111111111", "positions_angstrom": [[2.293, 9.936, 7.338], [7.708, 0.587, 10.315], [5.299, 7.54, 12.123], [2.743, 5.196, 11.113], [10.026, 10.475, 7.543], [9.113, 6.219, 12.155], [7.614, 9.796, 6.235], [3.198, 8.731, 6.744], [0.568, 2.601, 8.811], [3.884, 1.194, 12.566], [9.346, 1.275, 5.446], [3.932, 10.278, 11.72], [1.461, 1.271, 8.819], [9.196, 4.045, 5.578], [6.068, 2.551, 11.971], [6.801, 6.61, 9.797], [6.7, 7.012, 12.84], [6.15, 9.936, 8.39], [1.002, 10.329, 8.238], [7.305, 2.773, 13.028], [3.392, 6.002, 7.62], [3.493, 7.612, 7.897], [7.482, 4.405, 13.244], [0.441, 7.893, 5.944], [5.853, 1.203, 6.428], [0.282, 7.858, 7.585], [1.754, 5.787, 7.687], [6.083, 5.442, 6.886], [7.01, 5.329, 10.806], [4.891, 0.211, 10.464], [0.398, 6.431, 8.396], [9.341, 2.633, 6.367], [5.605, 7.47, 10.511], [3.831, 2.917, 10.502], [2.081, 8.043, 5.672], [0.166, 2.857, 7.269], [4.703, 9.292, 6.262], [2.998, 4.165, 9.882], [6.062, 10.117, 6.774], [10.09, 9.16, 5.362], [4.008, 3.826, 12.952], [6.029, 2.026, 8.889], [3.194, 5.258, 12.69], [9.2, 10.286, 6.138], [0.88, 9.365, 9.516], [1.505, 3.75, 9.416], [0.769, 9.682, 11.08], [9.614, 5.577, 7.8], [10.281, 0.44, 11.372], [4.466, 2.614, 11.961], [9.729, 2.377, 9.744], [6.267, 6.156, 8.329], [4.208, 6.518, 12.708], [4.55, 5.86, 6.419], [2.333, 9.86, 11.583], [10.116, 6.56, 5.432], [7.469, 5.895, 6.112], [5.995, 3.833, 6.89], [8.076, 2.392, 7.347], [6.223, 0.558, 9.584], [4.755, 9.048, 12.383], [9.087, 5.544, 6.223], [9.045, 1.406, 10.868], [3.85, 4.76, 8.59], [10.395, 8.416, 11.664], [2.136, 5.373, 13.864], [8.255, 7.424, 9.979], [9.603, 7.18, 10.934], [6.465, 2.39, 7.372], [8.6, 2.237, 12.188], [0.248, 6.511, 9.978], [7.569, 5.704, 12.305], [6.394, 4.643, 21.023], [8.118, 0.709, 20.472], [4.646, 0.516, 22.628], [8.138, 1.778, 24.207], [4.282, 8.681, 14.938], [1.152, 5.96, 20.471], [3.1, 3.537, 18.995], [6.384, 2.929, 24.636], [4.809, 4.714, 18.987], [6.385, 8.619, 19.217], [9.884, 4.364, 23.105], [7.984, 2.116, 18.886], [4.646, 5.766, 22.623], [9.891, 0.487, 24.581], [1.135, 0.521, 22.624], [4.64, 7.025, 24.204], [1.102, 4.45, 19.038], [8.06, 4.647, 19.025], [9.894, 8.179, 24.634], [8.142, 8.494, 22.821], [4.643, 8.493, 22.816], [6.412, 9.897, 20.948], [9.84, 4.612, 20.928], [4.639, 1.778, 24.207], [6.374, 1.9, 20.858], [4.65, 6.046, 20.528], [8.118, 9.844, 18.993], [6.408, 3.345, 19.462], [4.666, 9.87, 19.083], [1.136, 1.779, 24.206], [8.203, 7.314, 18.874], [1.135, 3.245, 22.814], [1.137, 7.029, 24.201], [2.878, 9.926, 20.978], [1.148, 9.861, 19.021], [9.758, 3.412, 19.177], [6.395, 0.488, 24.579], [4.638, 3.24, 22.812], [2.888, 5.736, 24.566], [9.891, 9.616, 23.108], [8.134, 5.771, 22.624], [2.887, 4.359, 23.102], [8.136, 3.244, 22.816], [1.13, 5.769, 22.621], [4.605, 0.551, 16.31], [2.965, 4.622, 20.858], [6.419, 7.168, 20.68], [9.956, 8.578, 19.159], [2.895, 7.15, 20.795], [2.888, 8.176, 24.632], [4.784, 2.211, 18.885], [4.608, 0.791, 20.457], [9.913, 7.14, 20.688], [6.389, 5.736, 24.58], [3.047, 8.62, 17.216], [6.388, 8.178, 24.638], [2.864, 8.593, 19.322], [6.394, 9.611, 23.11], [8.146, 0.521, 22.626], [1.092, 0.697, 20.497], [8.172, 6.031, 20.522], [6.387, 4.363, 23.107], [9.936, 1.906, 20.545], [9.886, 2.93, 24.634], [2.888, 0.487, 24.574], [8.14, 7.026, 24.208], [2.887, 2.928, 24.632], [1.195, 7.328, 18.943], [9.864, 9.868, 20.93], [1.14, 8.496, 22.81], [9.885, 5.737, 24.576], [2.891, 9.612, 23.107], [3.542, 9.743, 15.96], [8.216, 6.975, 16.688], [10.442, 2.2, 16.573], [9.826, 8.475, 17.036], [9.468, 3.516, 16.972], [2.707, 1.889, 20.221], [3.37, 2.355, 15.278], [7.077, 0.932, 16.343], [1.021, 2.816, 15.393], [4.661, 6.974, 16.603], [9.555, 0.829, 15.976], [2.115, 0.022, 15.342], [0.069, 9.465, 15.167], [1.331, 5.096, 15.924], [0.613, 1.952, 18.141], [2.958, 3.86, 17.0], [7.03, 2.07, 14.432], [6.419, 8.272, 17.112], [4.59, 7.364, 18.926]]}, "structure_after_r2SCAN": {"cell_angstrom": [10.5, 10.5, 30.0], "elements": "O O Si O O O O Si Si O O Si O O O Si O O Si Si Si O O Si O O O Si O O Si Si O O O O O Si Si O O O Si Si O O Si O O Si O O O O O O O O O Si O Si Si O O O O Si Si O O Si O Hf O Hf O Hf Hf O O Hf Hf O O O O Hf O O O O O O O Hf O Hf O Hf O Hf O O Hf O O Hf O O O Hf O Hf O O O O O Hf O O O Hf O O O O Hf Hf O Hf Hf Hf O O O Hf O O O O O Hf V Pb V O O O Pb Pb O Pb O O Pb Pb O O O O O", "tags": "0111010001010011100100100000110011000100101011101110101000011010111101111122111211212222112221121111121221112222222211111211121212211212222112221111111111111111111", "positions_angstrom": [[2.293, 9.936, 7.338], [7.7, 0.562, 10.298], [5.346, 7.624, 12.095], [2.748, 5.318, 10.982], [10.026, 10.475, 7.543], [9.1, 6.191, 12.128], [7.614, 9.796, 6.235], [3.198, 8.731, 6.744], [0.568, 2.601, 8.811], [3.85, 1.269, 12.568], [9.346, 1.275, 5.446], [3.937, 10.32, 11.8], [1.461, 1.271, 8.819], [9.196, 4.045, 5.578], [5.986, 2.666, 11.811], [6.809, 6.639, 9.785], [6.706, 7.025, 12.827], [6.15, 9.936, 8.39], [1.002, 10.329, 8.238], [7.217, 2.759, 12.875], [3.392, 6.002, 7.62], [3.493, 7.612, 7.897], [7.419, 4.379, 13.213], [0.441, 7.893, 5.944], [5.853, 1.203, 6.428], [0.282, 7.858, 7.585], [1.754, 5.787, 7.687], [6.083, 5.442, 6.886], [6.975, 5.359, 10.793], [4.903, 0.2, 10.51], [0.398, 6.431, 8.396], [9.341, 2.633, 6.367], [5.65, 7.565, 10.488], [3.722, 2.927, 10.495], [2.081, 8.043, 5.672], [0.166, 2.857, 7.269], [4.703, 9.292, 6.262], [2.96, 4.186, 9.844], [6.062, 10.117, 6.774], [10.09, 9.16, 5.362], [3.921, 3.945, 12.886], [6.029, 2.026, 8.889], [3.171, 5.402, 12.546], [9.2, 10.286, 6.138], [0.871, 9.366, 9.514], [1.46, 3.782, 9.406], [0.785, 9.683, 11.085], [9.614, 5.577, 7.8], [10.265, 0.433, 11.353], [4.391, 2.679, 11.948], [9.717, 2.358, 9.702], [6.267, 6.156, 8.329], [4.199, 6.631, 12.623], [4.55, 5.86, 6.419], [2.357, 9.879, 11.538], [10.116, 6.56, 5.432], [7.469, 5.895, 6.112], [5.995, 3.833, 6.89], [8.076, 2.392, 7.347], [6.201, 0.556, 9.594], [4.834, 9.115, 12.479], [9.087, 5.544, 6.223], [9.036, 1.389, 10.816], [3.85, 4.76, 8.59], [10.408, 8.406, 11.66], [2.027, 5.559, 13.642], [8.276, 7.425, 9.957], [9.611, 7.176, 10.929], [6.465, 2.39, 7.372], [8.572, 2.289, 12.079], [0.256, 6.501, 9.978], [7.545, 5.694, 12.295], [5.418, 6.1, 20.687], [7.175, 2.198, 20.171], [3.68, 2.001, 22.308], [7.172, 3.263, 23.886], [2.895, 9.597, 14.354], [0.194, 7.461, 20.158], [2.094, 4.968, 18.726], [5.418, 4.414, 24.315], [3.807, 6.155, 18.661], [5.424, 10.074, 18.989], [8.918, 5.848, 22.784], [7.083, 3.619, 18.672], [3.679, 7.251, 22.302], [8.925, 1.972, 24.261], [0.168, 2.006, 22.303], [3.674, 8.51, 23.884], [0.156, 5.961, 18.766], [7.097, 6.138, 18.712], [8.927, 9.664, 24.313], [7.175, 9.979, 22.5], [3.676, 9.978, 22.495], [5.441, 11.361, 20.628], [8.87, 6.122, 20.638], [3.672, 3.263, 23.886], [5.387, 3.363, 20.536], [3.688, 7.487, 20.214], [7.126, 11.338, 18.668], [5.44, 4.785, 19.137], [3.705, 11.329, 18.73], [0.169, 3.263, 23.885], [7.167, 8.806, 18.586], [0.169, 4.73, 22.494], [0.171, 8.514, 23.88], [1.909, 11.387, 20.627], [0.204, 11.318, 18.66], [8.807, 4.901, 18.971], [5.428, 1.972, 24.258], [3.672, 4.725, 22.492], [1.921, 7.221, 24.246], [8.924, 11.1, 22.787], [7.167, 7.256, 22.303], [1.92, 5.844, 22.781], [7.169, 4.729, 22.496], [0.163, 7.254, 22.3], [3.656, 1.409, 15.688], [2.005, 6.103, 20.56], [5.444, 8.641, 20.444], [9.006, 10.05, 18.822], [1.956, 8.631, 20.432], [1.922, 9.661, 24.312], [3.81, 3.643, 18.547], [3.634, 2.248, 20.134], [8.931, 8.627, 20.343], [5.422, 7.221, 24.26], [2.099, 9.827, 16.843], [5.422, 9.662, 24.317], [1.905, 10.051, 18.96], [5.427, 11.096, 22.789], [7.18, 2.005, 22.305], [0.137, 2.184, 20.132], [7.189, 7.509, 20.218], [5.42, 5.848, 22.786], [8.982, 3.394, 20.336], [8.919, 4.415, 24.313], [1.922, 1.972, 24.254], [7.173, 8.511, 23.888], [1.921, 4.412, 24.312], [0.219, 8.806, 18.623], [8.914, 11.349, 20.573], [0.174, 9.98, 22.49], [8.918, 7.222, 24.256], [1.925, 11.096, 22.787], [2.398, 10.783, 15.408], [7.284, 8.331, 16.431], [9.611, 3.592, 16.514], [8.808, 9.861, 16.707], [8.662, 4.953, 16.806], [1.795, 3.373, 20.019], [2.344, 3.475, 15.078], [5.933, 1.612, 16.276], [0.062, 4.063, 15.14], [3.803, 8.294, 16.361], [8.741, 2.2, 16.206], [0.982, 1.2, 14.985], [-1.241, 11.034, 14.8], [0.633, 6.304, 15.331], [-0.156, 3.438, 18.103], [1.994, 5.183, 16.704], [6.955, 1.815, 14.119], [5.518, 9.843, 16.732], [3.712, 8.815, 18.605]]}, "run_times": ["melt and quench of 2 cells with the learned potential PET-MAD, 64 runs (163 atoms): 3,244 to 5,828 s each on 4 vCPUs (AMD EPYC, Intel Xeon).", "r²SCAN relaxation, 127 runs (163 atoms): 108 to 819 s each on 16 vCPUs (AMD EPYC, Intel Xeon).", "HSE06 single point, 4 runs (163 atoms): 756 to 891 s each on 16 vCPUs (AMD EPYC)."]}